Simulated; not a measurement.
{"capacitor": "A film of wurtzite AlN (0001), 8 cation planes thick, at the polar bulk's lattice, between Zr(0001) electrodes", "model": "It's a periodic stack at 0 K, which starts as one domain with abrupt, coherent interfaces, though the search may move their outermost anions. One slab of the electrode joins the film's top to the next image's bottom, which shorts the capacitor. The cell's area is 8.3 Å², each plane has 1 of the film's cations, and the electrodes are strained onto it. Unless a change is named, the film starts stoichiometric, in whole bilayers. Polarisation is counted from the flat, layered form's, so it points to the metal-polar face.", "method": "Plane-wave PAW DFT in VASP 6.6.1 at 520 eV, with 16 irreducible k-points, Gaussian smearing of 0.15 eV and no spin. For each face the learned potential PET-MAD proposed structures, from a basin-hopping search of the registry and the outermost atoms' places, at one orientation of the electrode. The whole stack's atoms and its third cell vector were then relaxed in r²SCAN+rVV10, with PET-MAD proposing the steps. Every other method is a single point on that structure. A barrier is the distance from the Fermi level to the film's band edge, extrapolated to its outermost cations along the straight line of the electrostatic potential at its middle's atoms, whose slope is the field. In a polar (001) fluorite that line is fitted with a tail from each face, which falls to 31% a plane, so its field is the one that the middle would have without the faces' distortions. r²SCAN+rVV10's edges are those of a crystal that repeats the film's middle, on a Γ-centred mesh and without spin–orbit coupling. Each other method's edges are those, moved by its difference from r²SCAN+rVV10 in the bulk. r²SCAN+rVV10, PBEsol, LDA and RPBE, whose gaps are too small, are each self-consistent in the whole stack, as is TASK, whose gap is wider. The values with HSE06's edges keep r²SCAN+rVV10's potential and Fermi level in the stack. The polarisation is the Berry phase of the crystal that repeats the middle, and the displacement field adds the electrons' response to the film's field, by PBEsol's optical permittivity. A layer's offset is null where it lacks a fifth or more of the bulk's anions. A contact is a pair within 1.2 times the sum of its covalent radii, and isn't a bond where anions lie between two metals.", "known_errors": "These ideal interfaces miss our marks against measured ones, which are rough, oxidised and full of defects. Our 52 barriers with HSE06's edges are a mean of 0.6 eV (28%) off, counting three that we couldn't calculate as wholly wrong, and their changes between electrodes 0.47 eV (94%), with 71% of signs right. In GaN the Fermi level always came out too near the valence band, by up to 1.2 eV. In our own tests, HSE06 in the whole stack differed from its edges alone by a mean of 0.15 eV, and by up to 0.7 (25%). An electrode twice as thick moved two stacks' barriers by up to 0.07 eV (3%), and Quantum ESPRESSO matched VASP's PBEsol barriers to a mean of 0.01 eV (under 1%). The barriers' changes on switching also miss our mark. Eight are a mean of 0.7 eV (130%) from measured ones, which is worse than guessing no change. SrRuO₃'s screening length on BaTiO₃ is 2.1 and 3.4 times two measured ones. An electrode twice as thick moved two stacks' changes by 0.05 eV (14 and 10%). Faces of nearly the same energy can have very different barriers, and the search can miss a lower one. Between HfO₂, Hf₀.₅Zr₀.₅O₂ and ZrO₂ on one electrode, beyond the usual shift between those films, 30% of the barriers differed by over 0.25 eV (14% of their mean), and the worst by 2.5 eV, which can reverse the change on switching. So such a difference may come from the face that was found, and not from the film or electrode.", "numerical_checks": "The relaxation took 5 DFT points, and left a largest force of 0.016 eV/Å. A single point with spin ended with no moment over 0.05 µB. A finer k-mesh moves PBEsol's barriers by up to 0.016 eV (0.4% of its gap), and the voltage across the film from 0.452 to 0.430 V (by 5%).", "doubts": ["Some of these results are doubtful; see the notes after them."], "the_film's_bulk": {"lattice": "stress-free", "atoms_in_its_cell": 4, "that_cell's_r²SCAN+rVV10_edges_A": [3.101, 3.101, 4.968], "angles_deg": [90.0, 90.0, 120.0], "gaps_eV": {"r²SCAN+rVV10": 4.93, "PBEsol": 4.22, "LDA": 4.32, "RPBE": 4.34, "TASK": 6.01, "HSE06": 5.67}, "the_polar_phase's_r²SCAN+rVV10_polarisation_across_the_film_uC_per_cm2": 135.2, "its_PBEsol_optical_permittivity": 4.7}, "the_electrodes": {"crystal": "hcp Zr", "face": "Zr(0001)", "r²SCAN+rVV10_bulk_a_b_c_A": [3.236, 3.236, 5.14], "principal_strains_to_fit_the_film_percent": [-4.2, -4.2], "atomic_planes": 4, "atoms_in_its_first_plane": {"Zr": 1}}, "on_switching": {"about": "The downward state is the upward one inverted. Each polarity has its own lowest interfaces, so these include any change in their bonding or registry, which a real electrode may not follow. The effective screening length is ε₀ times the barrier's change over the displacement field's, and is negative where that bonding outweighs the imperfect screening.", "either_electrode": {"electron_barrier_with_the_polarisation_pointing_away_less_towards_it_eV": {"r²SCAN+rVV10": -0.52, "PBEsol": -0.45, "LDA": -0.44, "RPBE": -0.46, "TASK": -0.59, "the_methods_agree_in_sign": "yes", "PBEsol_on_a_finer_k-mesh": -0.43}, "r²SCAN+rVV10_effective_screening_length_A": -0.017}}, "polarised_upwards": {"outcome": "It stays polar, with 101% of the bulk's polarisation across its middle.", "between_the_outermost_cation_planes_A": 17.44, "barriers_at_the_bottom_and_top_eV": {"HSE06's edges on r²SCAN+rVV10's line-up": {"for_electrons": [2.3, 2.83], "for_holes": [3.38, 2.86]}, "r²SCAN+rVV10": {"for_electrons": [2.21, 2.73], "for_holes": [2.73, 2.21]}, "PBEsol": {"for_electrons": [1.78, 2.23], "for_holes": [2.45, 2.0]}, "LDA": {"for_electrons": [1.86, 2.3], "for_holes": [2.47, 2.03]}, "RPBE": {"for_electrons": [1.87, 2.33], "for_holes": [2.48, 2.02]}, "TASK": {"for_electrons": [2.94, 3.52], "for_holes": [3.09, 2.5]}, "PBEsol_on_a_finer_k-mesh": {"for_electrons": [1.8, 2.23], "for_holes": [2.44, 2.01]}}, "upward_field_in_the_film_MV_per_cm": {"r²SCAN+rVV10": 3.0, "PBEsol": 2.6, "LDA": 2.5, "RPBE": 2.6, "TASK": 3.4}, "r²SCAN+rVV10_in_the_middle": {"upward_polarisation_of_its_structure_at_no_field_uC_per_cm2": 136.4, "upward_displacement_field_uC_per_cm2": 137.7, "strain_across_the_film_percent": 0.1}, "r²SCAN+rVV10_cation_planes_from_the_bottom": {"height_A": [0.0, 2.5, 4.99, 7.47, 9.96, 12.44, 14.93, 17.44], "cations'_offset_above_their_layer's_anions_A": [3.61, 0.59, 0.59, 0.59, 0.59, 0.59, 0.6, 0.62], "that_offset_in_the_bulk_A": [0.59, 0.59, 0.59, 0.59, 0.59, 0.59, 0.59, 0.59], "states_at_the_Fermi_level_per_eV_and_cation": [0.057, 0.0036, 0.00025, 2.9e-05, 9.6e-05, 0.00061, 0.0037, 0.024], "cations'_mean_Bader_charge_e": [0.17, 2.4, 2.4, 2.4, 2.4, 2.4, 2.4, 1.55]}, "r²SCAN+rVV10_interfaces": {"bottom": {"outermost_cations_to_the_electrode's_first_plane_A": 2.26, "that_plane's_buckling_A": 0.0, "outermost_non-metals'_heights_beyond_those_cations_A": {"N": [3.61]}, "contacts_from_the_film_to_the_electrode": [{"pair": "N–Zr", "per_nm2": 72.1, "shortest_and_mean_A": [2.23, 2.24]}, {"pair": "Al–Zr", "per_nm2": 36.0, "shortest_and_mean_A": [2.88, 2.89]}], "this_face_has_reacted": "The electrode took 1 of the film's N in each cell, against 1 of its cations in a plane.", "Bader_charge_of_the_electrode's_nearer_half_e_per_nm2": 27.56, "outermost_non-metals'_mean_Bader_charges_e": {"N": -1.86}, "search": "Of 192 structures relaxed on PET-MAD, no other was distinct and low enough to try in DFT."}, "top": {"outermost_cations_to_the_electrode's_first_plane_A": 2.46, "that_plane's_buckling_A": 0.0, "outermost_non-metals'_heights_beyond_those_cations_A": {"N": [-0.62]}, "contacts_from_the_film_to_the_electrode": [{"pair": "Al–Zr", "per_nm2": 36.0, "shortest_and_mean_A": [3.04, 3.04]}], "Bader_charge_of_the_electrode's_nearer_half_e_per_nm2": 3.33, "outermost_non-metals'_mean_Bader_charges_e": {"N": -2.42}, "search": "Of 192 structures relaxed on PET-MAD, no other was distinct and low enough to try in DFT."}}, "r²SCAN+rVV10_structure": {"formula": "Al8N8Zr4", "cell_A": [[3.101, 0.0, 0.0], [-1.55, 2.685, 0.0], [0.221, 1.674, 30.267]], "atoms_x_y_z_A": "Zr -1.51 2.64 -4.94; N 1.60 0.86 -3.61; Zr 0.06 1.76 -2.26; Al -1.49 2.66 0.00; N -1.49 2.66 1.91; Al 1.61 0.87 2.50; N 1.61 0.87 4.39; Al -1.49 2.66 4.99; N -1.49 2.66 6.88; Al 1.61 0.87 7.47; N 1.61 0.87 9.36; Al -1.49 2.66 9.96; N -1.49 2.66 11.85; Al 1.61 0.87 12.44; N 1.61 0.87 14.34; Al -1.49 2.66 14.93; N -1.49 2.66 16.82; Al 1.61 0.87 17.44; Zr -1.49 2.66 19.90; Zr 1.62 0.88 22.56"}}, "notes_on_the_results": {"doubts": ["In this stack, the bottom electrode's planes 1 and 2, counted from the film, slid over the next by up to 1.8 Å, out of its crystal's stacking.", "In this stack, the top electrode's plane 2, counted from the film, slid over the next by 1.7 Å, out of its crystal's stacking.", "In this stack, the bottom face reacted in the search and isn't abrupt, as the electrode took 1 of the film's N in each cell, against 1 of its cations in a plane."]}, "run_times": ["r²SCAN+rVV10 relaxation of the film's bulk crystal in VASP (4 atoms): 126 s on 32 vCPUs (AMD EPYC).", "r²SCAN+rVV10, PBEsol, LDA, RPBE, TASK band edges of the film's bulk crystal in VASP (4 atoms): 22 s on 32 vCPUs (AMD EPYC).", "HSE06 band edges of the film's bulk crystal in VASP (4 atoms): 49 s on 32 vCPUs (AMD EPYC).", "r²SCAN+rVV10 Berry phases and PBEsol optical permittivity of the film's bulk crystal in VASP (4 atoms): 206 s on 32 vCPUs (Intel Xeon).", "r²SCAN+rVV10 relaxation of an electrode's bulk crystal in VASP (2 atoms): 716 s on 16 vCPUs (AMD EPYC).", "search for an interface's structure with the learned potential PET-MAD, 2 runs (12 atoms): 55 to 77 s each on 32 vCPUs (AMD EPYC).", "first relaxation of a capacitor with the learned potential PET-MAD (20 atoms): 15 s on 8 vCPUs (AMD EPYC).", "r²SCAN+rVV10 relaxation of a capacitor in VASP, with steps from PET-MAD (20 atoms): 507 s on 32 vCPUs (Intel Xeon).", "r²SCAN+rVV10 single point of a capacitor in VASP, with Bader charges by critic2 (20 atoms): 84 s on 32 vCPUs (AMD EPYC).", "PBEsol, LDA, RPBE single points of a capacitor in VASP (20 atoms): 88 s on 32 vCPUs (AMD EPYC).", "PBEsol single point of a capacitor in VASP (20 atoms): 54 s on 32 vCPUs (Intel Xeon).", "r²SCAN+rVV10 single point of a capacitor with spin in VASP (20 atoms): 171 s on 32 vCPUs (AMD EPYC).", "TASK single point of a capacitor in VASP (20 atoms): 177 s on 32 vCPUs (AMD EPYC).", "r²SCAN+rVV10 band edges and Berry phase of a crystal that repeats the film's middle in VASP (4 atoms): 45 s on 32 vCPUs (AMD EPYC)."]}